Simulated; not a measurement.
{"step": "MoO2Cl2* → MoOCl2* + O*", "covered_by": "H*, 12 in the cell, or 10.7 a nm²", "face": "Mo(110)", "about": "Part of a network of reactions for the thermal atomic layer deposition of Mo on itself. The slab was cut from the crystal at rev-vdW-DF2's lattice (a = 3.149 Å), and is 6.7 Å thick, with its lowest 50% of atoms held. In rev-vdW-DF2's tests of this slab with Cl, CO and an adatom, a finer k-mesh than the energies' moved an energy of adsorption by up to 0.03 eV (1.5%), a wider cell (where the site was the same) by 0.02 eV (0.8%), and more held layers by 0.02 eV (0.9%), where the percentages are of those energies' mean size. ", "method": "Plane-wave PAW DFT in our DFT code. rev-vdW-DF2 made the structures and vibrations, from starts that learned potentials proposed, and r²SCAN+rVV10, optB88-vdW and RPBE are single points on those structures. optB88-vdW is close kin to rev-vdW-DF2, so their agreement shows little. RPBE has no dispersion, so it binds large fragments too weakly, to the slab and to each other. A star marks what is adsorbed. Energies are electronic, with no zero-point energy unless they say so. PET-MAD ran with D3 dispersion. The slab is Mo64, with its lowest 32 atoms held, in a cell of 1.12 nm² by 22.5 Å, with a dipole correction. Its k-mesh is 2×2 shifted for structures and 3×3 for energies, which are extrapolated from a Gaussian smearing of 0.2 eV. Each energy had a search for lower electronic states. rev-vdW-DF2's also tested for a magnet, and the other methods have spin only where it found one. In a bond or a structure the slab's atoms are marked (s) and the layer's (l), and z is from the slab's highest atom under the layer alone. Atoms count as bonded within 1.22 times the sum of their covalent radii plus 0.1 Å, and hollows of different stacking aren't told apart. Wavenumbers are with the slab held still, so by the reduced mass the stretch of a bond to one of its atoms is too low, by up to about half where that atom is much the lighter. The layer is held still too, so the stretch of a heavy atom's bond to one of its light atoms can be several times too low. The layer's copies are spectators, and whatever the equation names is added to them. Every structure has that same count, which stay whole on the slab but are arranged anew, and its energy is taken against the layer alone, as its own search arranged it, which needn't be the lowest way. What is added can squeeze the spectators into the rest of a small cell, which can cost more than on a wide face at this coverage. Only a metal atom that is added, bare or in a complex, may bond to spectators, and not if one of its ligands is their like. Any other bond to one counts as another species, and so as another step. Whether such a layer would form, or last at a process's temperature, isn't tested here. Each reactant and product is at its lowest found, in a cell of its own with the whole layer. But MoO2Cl2* was sought by landing the free molecule, so a lower form may lie behind a barrier. A path may pass through such a form, and the values still count from the given one.", "the_layer_alone_in_rev-vdW-DF2": {"copies_by_their_bonds": {"H to 3 Mo": 12}}, "search": "The learned potential PET-MAD began 18 scans and 40 guesses with the bonds half made, tried tops in 64 further arrangements of the spectators, and refined the lowest. DFT tried 2 of its lowest paths, and a lower one may exist. Moves between sites, of the spectators too, are taken to be faster than the step.", "known_errors": ["Against 15 barriers of small molecules on Ru, Rh, Ir and NiAl, derived from measurements (three are those of functionals that match molecular beams, one of them RPBE), the mean absolute error was 0.41 eV (46% of the mean size) in rev-vdW-DF2, 0.50 (55%) in r²SCAN+rVV10, 0.35 (39%) in optB88-vdW and 0.16 (18%) in RPBE. On average rev-vdW-DF2 put the 7 from the gas 0.56 eV (77%) too low, the 5 splittings on the surface 0.29 eV (31%) too low and the 3 recombinations 0.28 eV (22%) too high. In rev-vdW-DF2, 29 differences between them of over 0.2 eV (0.87 on average) were 58% off, and 86% had the right sign. So rev-vdW-DF2 missed our pass mark (0.2 eV and 25%, with differences under 50% off and 85% right in sign). RPBE met it. Trends between faces are barely tested. No measured case had a halogen, a precursor or a large ligand, or was on Mo or a silicide.", "In all 26 whole reactions that were checked against tabulated enthalpies (of metal halides, carbonyls and RuO₄), all four methods put the way from the gaseous precursor to the film too far uphill, by a mean 1.6 to 1.9 eV a molecule (47% to 57% of the mean size). Their spread doesn't show this error, and how it's shared among the steps is unknown.", "That check is of clean faces. Among spectators only two values were checked, water's binding among O on Ru and CO's barrier to burning among O on Rh (with 0.44 of a layer, against the measured 0.5), and the mean absolute error was 0.18 eV (20% of the mean size) in rev-vdW-DF2, 0.33 (37%) in r²SCAN+rVV10, 0.18 (21%) in optB88-vdW and 0.27 (30%) in RPBE. These are too few for a pass.", "A lower arrangement may exist. A fragment that is no step's reactant has seldom had such a start.", "Of 161 random states and tops on covered faces, a search twice as long from another seed found one lower by over 0.1 eV for 29 (18%), by 1.12 eV at most, and only a higher one for 25. It found one for 1 of the 2 that had none.", "In 14 random cases with no spin in the narrower cells, VASP's r²SCAN+rVV10 gave the saddles' heights over their two ends within 0.008 eV of this program's on average (1.0% of their mean size), and 0.04 eV at worst."], "outcome": "The top is a saddle that was converged on DFT's forces, with a negative curvature along its mode. DFT relaxations from its two sides gave the structures before and after it. Those could stop at 0.05 eV/Å, so either may be a shelf and no true minimum.", "top_above_the_reactants_eV": {"covered": {"rev-vdW-DF2": 0.26, "r²SCAN+rVV10": 0.24, "optB88-vdW": 0.22, "RPBE": 0.04, "range": "0.22 eV, 116% of their mean size (0.04 eV without RPBE)"}, "clean": {"rev-vdW-DF2": 0.29, "r²SCAN+rVV10": 0.36, "optB88-vdW": 0.23, "RPBE": 0.07}}, "top_above_the_free_molecule_eV": {"covered": {"rev-vdW-DF2": -3.68, "r²SCAN+rVV10": -4.21, "optB88-vdW": -3.68, "RPBE": -1.73, "range": "2.48 eV, 75% of their mean size (0.53 eV without RPBE)", "signs": "agree"}, "clean": {"rev-vdW-DF2": -4.7, "r²SCAN+rVV10": -5.21, "optB88-vdW": -4.72, "RPBE": -2.8}}, "rise_of_the_top_from_the_clean_face_eV": {"rev-vdW-DF2": 1.02, "r²SCAN+rVV10": 1.0, "optB88-vdW": 1.03, "RPBE": 1.08, "range": "0.08 eV, 8% of their mean size (0.03 eV without RPBE)", "signs": "agree"}, "entrance": "PET-MAD pressed the molecule through the layer onto the slab and lifted it off in several ways, and DFT relaxed only the highest point of the lowest one or two, with the height of its centre held and springs that keep its bonds from stretching far, which can raise it. A point whose layer then moved by over 0.8 Å is passed over, so the easiest way in may be lower. It lay 2.9 Å from the slab, and at -0.51 eV against the free molecule in rev-vdW-DF2. So no clear barrier over the gas was seen, but the potential may hide one further in.", "rates": {"about": "By transition-state theory, at kT/h over the highest in free energy of the top and the two sides, with no tunnelling, diffusion or count of equivalent paths. Where two fragments meet, a constant is per site, and is to be multiplied by both coverages. The adsorbate's atoms vibrate harmonically on a rigid slab, with imaginary modes and those under 50 cm⁻¹ raised to that, which understates the entropy of what is loosely bound. They leave out the layer's own vibrations and the entropy of its arrangements. The products apart have no energy here, so no rise to them is counted.", "°C": [200, 300, 400], "forward": {"rev-vdW-DF2_zero_point_change_to_the_top_eV": -0.01, "rev-vdW-DF2_prefactor_over_the_top_at_300_°C_per_s": "1.5e+13", "log10_rate_constant_per_s": {"rev-vdW-DF2": [10.5, 11.0, 11.4], "r²SCAN+rVV10": [10.7, 11.2, 11.5], "optB88-vdW": [11.0, 11.4, 11.7], "RPBE": [12.9, 13.0, 13.0], "range": [2.4, 2.0, 1.6], "range_without_RPBE": [0.5, 0.4, 0.3]}}, "from_the_gas": {"about": "Of an ideal gas that is trapped at every collision, and then either leaves or takes this step, on 15 sites a nm². It assumes a free way to where the path begins, which may be a ready hole in the layer, so the real chance may be orders of magnitude lower.", "collisions_per_site_and_s_at_10_Pa": [5700.0, 5200.0, 4800.0], "log10_chance_per_collision_if_the_way_in_is_free": {"rev-vdW-DF2": [0.0, 0.0, 0.0], "r²SCAN+rVV10": [0.0, 0.0, 0.0], "optB88-vdW": [0.0, 0.0, 0.0], "RPBE": [0.0, 0.0, 0.0], "range": [0.0, 0.0, 0.0], "range_without_RPBE": [0.0, 0.0, 0.0]}}}, "in_rev-vdW-DF2": {"apart": {"MoO2Cl2*": "Mo to 4 Mo; Cl to 2 Mo; Cl to 1 Mo; O to 3 Mo; O to 2 Mo"}, "along_the_path": {"before": {"eV_against_the_top_on_the_structures_mesh": -0.25, "parting_Mo1–O4_Å": 2.16, "bonded": "Mo to 4 Mo; Cl to 2 Mo; Cl to 1 Mo; O to 3 Mo; O to 2 Mo"}, "top": {"eV_against_the_top_on_the_structures_mesh": 0.0, "parting_Mo1–O4_Å": 2.75, "bonded": "Mo to 5 Mo; Cl to 1 Mo; O to 3 Mo; O to 2 Mo"}, "after": {"eV_against_the_top_on_the_structures_mesh": -0.02, "parting_Mo1–O4_Å": 3.12, "bonded": "Mo to 4 Mo; Cl to 1 Mo; O to 3 Mo; O to 2 Mo"}}, "at_the_top": {"bonds_to_the_slab_Å": {"Mo1–Mo(s)": [2.3, 2.97, 3.29, 3.31, 3.38], "Cl2–Mo(s)": [2.81], "O4–Mo(s)": [2.02, 2.09, 2.1], "O5–Mo(s)": [2.12, 2.19]}, "own_bonds_Å": {"Mo1–Cl2": 2.39, "Mo1–Cl3": 2.31, "Mo1–O5": 1.89}, "bader_charge_e": -1.88, "bader_charges_e": {"Mo1": 1.25, "Cl2": -0.54, "Cl3": -0.52, "O4": -1.06, "O5": -1.01}, "work_function_eV": {"the_layer_alone": 4.84, "with_it": 5.05}, "wavenumbers_cm-1": "43i 47 67 78 103 122 212 257 304 328 347 351 387 497 605", "to_the_nearest_spectators_Å": ["O5–H(l) 2.36", "O4–H(l) 2.68", "O5–H(l) 2.71"], "structure_Å": "Mo1 0.00 0.00 2.02; Cl2 -1.85 -1.33 2.72; Cl3 1.91 -0.91 2.95; O4 -2.38 1.20 1.32; O5 0.38 1.83 1.77; Mo(s) 0.00 -0.64 -0.18; Mo(s) -0.91 2.07 0.10; Mo(s) 2.69 -0.57 0.04; Mo(s) 1.74 1.99 0.06; Mo(s) -2.69 -0.52 0.16; Mo(s) -3.66 2.03 -0.01; H(l) -0.54 3.91 1.12; H(l) -3.26 3.73 1.09; H(l) 2.18 3.73 1.06"}}, "doubts": ["Some of these results are doubtful; see the notes after them."], "notes_on_the_results": {"doubts": ["On PET-MAD 7 of 56 starts of MoO2Cl2* broke up, so it may split where it reaches the slab, as most of those starts put it in a ready hole in the layer. Its state is only the lowest that stayed whole.", "On PET-MAD 51 of 64 starts of MoO2Cl2* on the clean face broke up, so it may split as it lands. Its state is only the lowest that stayed whole."]}, "run_times": ["a search for a fragment's layers with the learned potential PET-MAD (90 atoms): 822 s on 16 vCPUs (AMD EPYC).", "anneals by molecular dynamics, and relaxations with a learned potential, and not DFT (76 atoms): 95 s on one shared H100.", "relaxations with a learned potential, and not DFT (76 atoms): 1 s on one shared H100.", "rev-vdW-DF2 relaxation of a slab in our DFT code, 5 runs (76 atoms): 32 to 35 s each on 16 vCPUs (AMD EPYC).", "rev-vdW-DF2 single point on a slab in our DFT code, with a search for lower electronic states, 3 runs (76 to 81 atoms): 19 to 304 s each on 16 vCPUs (AMD EPYC).", "a search for a fragment's poses with the learned potential PET-MAD (69 atoms): 303 s on 16 vCPUs (AMD EPYC).", "a search for a step's saddles with the learned potential PET-MAD, 3 runs (69 to 81 atoms): 516 to 1,415 s each on 16 vCPUs (AMD EPYC).", "a search for a fragment's poses among spectators with the learned potential PET-MAD (81 atoms): 393 s on 16 vCPUs (AMD EPYC).", "rev-vdW-DF2 search for a saddle and its ends in our DFT code, with the learned potential PET-MAD choosing the steps (81 atoms): 1,402 s on 16 vCPUs (AMD EPYC).", "r²SCAN+rVV10 single point on a slab in our DFT code, with a search for lower electronic states, 2 runs (76 to 81 atoms): 144 to 212 s each on 16 vCPUs (AMD EPYC).", "optB88-vdW single point on a slab in our DFT code, with a search for lower electronic states, 2 runs (76 to 81 atoms): 38 to 62 s each on 16 vCPUs (AMD EPYC).", "RPBE single point on a slab in our DFT code, with a search for lower electronic states, 2 runs (76 to 81 atoms): 28 to 43 s each on 16 vCPUs (AMD EPYC).", "rev-vdW-DF2 force constants of an adsorbate by finite differences in our DFT code (81 atoms): 341 s on 16 vCPUs (AMD EPYC)."]}